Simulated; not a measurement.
{"formula": "Rb3La2YTe6", "space_group": "C2/m", "property": "orbital make-up of the electronic states", "method": {"name": "r²SCAN+rVV10, with Löwdin's projections of the states", "program": "our DFT code", "known_error": "In our tests on 61 crystals, our DFT code and VASP agreed within 0.05 eV on a centre and 1 point on a share nine times in ten, but another choice of orbitals often changes a share by 10 to 60% of itself, and typically moves a centre by 0.1 eV, or by 0.3 for an early metal's d and 0.7 for a metal's p."}, "notes": ["Our DFT code projects the states on free atoms' orbitals, made orthogonal by Löwdin's method, and our own script averages over energy, so counts and shares are approximate.", "A shell's centre is the mean energy of the middle 80% of its filled states, over all its element's atoms, and its marks are the means around their 10% and 90% points. Its count includes its share of the bonds, so a formally empty shell has one too.", "Energies are from the valence-band top, and states are counted down to −12 eV, or −17 for Rb 4p, La 5d, Y 4d, Te 5s and Te 5p. A shell may have gaps between its marks, so its centre is a mean and needn't be a level. Weight in a distant band can pull a mark far out, and the centre too.", "The shares of the highest filled and the lowest empty state are means over any states that are degenerate with them. Those within 0.3 eV can differ, since a flatter band nearby can outweigh that state.", "The rest of the states lies in shells that aren't named, such as most elements' outer s, or in no orbital, as between the atoms. Most metals' empty p shells aren't projected on, so their neighbours' counts and shares take in part of that weight.", "The d shells of La and Y are wide enough to take in part of the neighbours' states, so their weight in the filled states can be too high.", "The f shell of La is empty in the free atom, so its count is mixed in from other states, and its weight in the filled states depends much on the projection.", "r²SCAN puts the empty f levels of La too low, so their share of the lowest empty states can be too high.", "These states are calculated without spin–orbit coupling, which would split Rb 4p and Te 5p.", "The remaining notes are on the crystal's structure and ground state.", "The gap in r²SCAN+rVV10 is typically 20 to 30% too narrow, by our tests.", "With spin–orbit coupling a gap in r²SCAN+rVV10 is usually too narrow, so it needn't be nearer the real one than the gap without."], "structure": {"cell": {"a": 8.033, "b": 13.914, "c": 8.842, "beta": 107.65}, "sites": [["Rb", "2a", 0, 0, 0], ["Rb", "4g", 0, 0.3301, 0], ["La", "4h", 0, 0.1663, 0.5], ["Y", "2d", 0, 0.5, 0.5], ["Te", "4i", 0.2472, 0, 0.7082], ["Te", "8j", 0.2301, 0.3387, 0.7068]], "relaxed_in": "r²SCAN+rVV10", "starting_structure": "a calculated one from the Alexandria database"}, "values": {"filled_shells": {"Rb 4p": {"electrons_per_atom": 6.0, "centre_eV": -10.85, "lower_mark_eV": -11.0, "upper_mark_eV": -10.4}, "La 5d": {"electrons_per_atom": 1.8, "centre_eV": null, "lower_mark_eV": null, "upper_mark_eV": -0.9}, "La 4f": {"electrons_per_atom": 0.2, "centre_eV": -0.76, "lower_mark_eV": -2.8, "upper_mark_eV": -0.3}, "Y 4d": {"electrons_per_atom": 1.8, "centre_eV": null, "lower_mark_eV": null, "upper_mark_eV": -1.0}, "Te 5s": {"electrons_per_atom": 1.7, "centre_eV": -9.68, "lower_mark_eV": -10.4, "upper_mark_eV": -9.5}, "Te 5p": {"electrons_per_atom": 4.8, "centre_eV": -1.32, "lower_mark_eV": -2.3, "upper_mark_eV": -0.5}}, "shares_within_0.3_eV_of_the_valence_band_top_percent": {"Te 5p": 90, "La 4f": 5, "La 5d": 2, "Y 4d": 1, "the rest": 2}, "shares_within_0.3_eV_of_the_conduction_band_bottom_percent": {"La 5d": 53, "Y 4d": 22, "Te 5p": 7, "La 4f": 3, "the rest": 15}, "shares_of_the_highest_filled_state_percent": {"Te 5p": 92, "La 4f": 7, "the rest": 1}, "shares_of_the_lowest_empty_state_percent": {"La 5d": 54, "Y 4d": 23, "Te 5p": 6, "the rest": 17}}, "ground_state": {"method": "r²SCAN+rVV10", "program": "our DFT code", "energy_above_hull_meV_per_atom": 4, "magnetic_order": "none"}, "notes_on_the_results": {"notes": ["Part of La 5d lies far down, among the s bands, which pull its lower mark down to −8.3 eV, and can pull its centre too, which comes out at −2.11 eV, so neither is given as a value.", "Part of Y 4d lies far down, among the s bands, which pull its lower mark down to −8.1 eV, and can pull its centre too, which comes out at −2.01 eV, so neither is given as a value.", "The highest energy at which Rb 4p holds most of the states is −10.70 eV, and the next band begins 0.40 eV above that."]}, "run_times": {"this_property": ["Our DFT code, r²SCAN+rVV10 single point with density of states (12 atoms, 48 k-points, 567-point k-mesh for the density of states): 85 s on 16 vCPUs (Intel Xeon)."]}}